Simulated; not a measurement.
{"material": "amorphous Si₆₂B₃₈ oxynitride with 54% N", "family": "silicate glasses and oxynitrides", "design": {"base": "B", "second": "Si", "second_percent": 62, "third": null, "third_percent": 0, "fourth": null, "fourth_percent": 0, "nitrogen": 54}, "nominal_atomic_percent": {"B": 15.67, "N": 31.73, "O": 27.03, "Si": 25.56}, "method": "One cell of this glass, which learned potentials quenched from the melt and DFT then relaxed. One cell's values scatter about the glass's. Springs kept the hot anions from pairing. So fast a quench leaves more disorder than a real glass has, and the composition may really crystallise or unmix. VASP then calculated the cells in r²SCAN+rVV10 at one k-point, without spin. A cell counts as relaxed if no force is over 0.15 eV/Å. A learned potential proposes how the ions follow a strain or a field, and directions in which it slides are pinned. That can leave one cell's modulus a fifth too high. The moduli are Voigt's averages, an upper bound. Neighbours are counted within 1.32 times the cation's usual distance to its three nearest anions, and their means are over the cations. The mean bond length averages each kind of bond's median. The formation energy is from the elements' crystals and molecules, whose runs had their own cutoff and k-meshes, with no correction. The electrons' responses are plain r²SCAN's. The spectrum is of independent electrons on a finer mesh, with the empty bands raised by HSE06's shift. Tauc's line is fitted where α is 30,000 to 200,000 per cm, and no gap is given where it ends well below the cells' lowest transitions. The index is at 633 nm, from ε∞ in a finite field, with that spectrum's dispersion.", "check_against_measurements": {"summary": "Against measurements on dense films and bulk glasses of oxides and oxynitrides, this method's mean error, and its root-mean-square error in a change, were: density 1% low and 5% (45 cases); Young's modulus 18% low and 21% (29 cases); index 1% high and 3% (34 cases); dielectric constant κ 3% low and 37% (76 cases); Tauc gap 13% low and 23% (31 cases, and 1 with no value). Over amorphous materials of all sorts, they were 1% high and 2% for 50 bond lengths, and 1% high and 13% for 53 coordination numbers. No formation energy or thermal conductivity was compared.", "properties": {"density": {"bar": "met", "least_change_taken_as_resolved": "12%"}, "Young's modulus": {"bar": "missed, with an error in a change of 21% (23% among films), against a bar of 11% and 64% for predicting no change", "least_change_taken_as_resolved": "26%"}, "refractive index": {"bar": "missed, with an error in a change of 4.1% among films, against a bar of 3.5% and 19% for predicting no change", "least_change_taken_as_resolved": "7%"}, "dielectric constant κ": {"bar": "missed, with an error in a change of 37% (45% among films), against a bar of 15% and 90% for predicting no change", "least_change_taken_as_resolved": "57%"}, "Tauc gap": {"bar": "missed, with an error in a change of 23%, against a bar of 9% and 39% for predicting no change", "least_change_taken_as_resolved": "26%"}, "mean bond length": {"bar": "missed, with an error in a change of 2.7% among films, against a bar of 2% and 22% for predicting no change", "least_change_taken_as_resolved": "4%"}, "mean coordination number": {"bar": "missed, with an error in a change of 13% (15% among films), against a bar of 10% and 69% for predicting no change", "least_change_taken_as_resolved": "17%"}}}, "caution": "Some of these results are doubtful; see the notes after them.", "atoms_in_the_cell": {"B": 16, "N": 32, "O": 26, "Si": 25}, "density_g_per_cm3": 2.519, "youngs_modulus_gpa": 137.263, "mean_coordination": 3.561, "mean_bond_length_angstrom": 1.608, "formation_energy_ev_per_atom": -1.751, "bulk_modulus_gpa": 86.056, "shear_modulus_gpa": 55.61, "failures": [], "structure_from_the_learned_potential": {"cubic_cell_side_angstrom": 10.499, "positions_angstrom": {"B": [[1.12, 2.209, 7.654], [4.849, 5.787, 3.024], [9.029, 5.169, 0.695], [1.606, 8.362, 2.148], [5.643, 3.831, 1.527], [9.134, 7.522, 10.018], [7.171, 7.478, 7.01], [10.379, 7.612, 7.912], [1.766, 6.322, 1.052], [7.563, 1.916, 6.411], [0.066, 6.881, 3.015], [3.566, 0.551, 0.331], [7.235, 5.09, 2.654], [5.622, 4.757, 9.086], [8.57, 9.132, 8.036], [8.638, 1.264, 8.493]], "N": [[1.802, 3.242, 2.27], [5.851, 5.094, 2.217], [2.712, 8.924, 2.862], [5.705, 7.479, 6.825], [3.705, 0.427, 5.087], [1.636, 9.414, 5.576], [9.419, 8.155, 8.721], [8.811, 1.918, 7.188], [8.903, 6.11, 10.075], [1.883, 7.74, 0.786], [1.959, 1.063, 7.43], [0.326, 8.298, 2.89], [2.661, 5.271, 0.49], [1.001, 0.466, 3.374], [8.191, 10.397, 8.627], [4.516, 3.797, 9.129], [7.468, 4.671, 4.0], [0.818, 5.928, 2.135], [3.925, 9.599, 0.296], [7.963, 8.689, 6.819], [6.823, 0.797, 5.868], [5.173, 6.946, 3.903], [0.769, 2.177, 9.071], [5.031, 6.102, 9.226], [6.085, 1.473, 9.377], [9.966, 4.024, 0.71], [3.397, 1.308, 9.634], [6.968, 4.264, 9.14], [3.285, 8.017, 8.536], [0.813, 7.153, 7.186], [3.152, 0.866, 1.684], [8.667, 2.063, 9.764]], "O": [[0.708, 3.065, 6.711], [1.522, 9.846, 9.627], [9.668, 6.399, 3.95], [3.583, 5.275, 3.008], [9.333, 4.517, 5.833], [9.087, 8.333, 0.585], [3.309, 6.731, 6.077], [7.174, 8.052, 2.257], [4.394, 3.329, 1.398], [7.028, 10.075, 0.576], [7.113, 3.217, 6.262], [0.388, 1.498, 0.969], [5.231, 9.623, 2.765], [5.288, 5.02, 5.678], [8.933, 10.176, 2.362], [5.346, 2.653, 4.561], [6.719, 3.127, 1.038], [5.898, 8.98, 8.981], [7.743, 6.347, 7.564], [9.49, 4.359, 8.29], [10.021, 3.845, 3.451], [2.48, 5.46, 8.268], [6.737, 8.964, 4.632], [8.277, 5.384, 1.818], [4.641, 1.848, 7.11], [9.208, 9.985, 4.842]], "Si": [[10.105, 9.861, 3.462], [8.258, 5.311, 8.7], [7.721, 9.82, 5.532], [2.548, 0.048, 6.295], [6.28, 3.919, 5.055], [7.122, 2.729, 9.997], [4.858, 6.596, 5.614], [2.66, 8.696, 10.022], [5.099, 1.362, 5.582], [1.861, 0.846, 9.111], [8.045, 9.183, 1.455], [1.577, 1.515, 2.109], [9.656, 3.456, 6.974], [6.031, 8.336, 3.37], [5.018, 7.673, 8.441], [6.695, 10.326, 9.51], [9.148, 4.892, 4.31], [0.4, 4.231, 2.157], [10.185, 2.532, 10.369], [4.617, 2.119, 8.735], [3.854, 9.781, 1.984], [2.26, 9.982, 4.145], [3.111, 4.224, 1.82], [3.51, 5.176, 9.468], [2.413, 6.877, 7.435]]}}, "structure_relaxed_by_dft": {"cubic_cell_side_angstrom": 10.467, "positions_angstrom": {"B": [[1.106, 2.206, 7.612], [4.84, 5.776, 2.997], [9.025, 5.177, 0.711], [1.583, 8.334, 2.122], [5.629, 3.812, 1.531], [9.155, 7.527, 9.979], [7.151, 7.456, 6.988], [10.332, 7.529, 7.809], [1.738, 6.294, 1.041], [7.538, 1.916, 6.403], [0.052, 6.868, 3.026], [3.565, 0.549, 0.328], [7.216, 5.096, 2.644], [5.613, 4.758, 9.077], [8.581, 9.1, 8.007], [8.636, 1.25, 8.485]], "N": [[1.796, 3.233, 2.289], [5.84, 5.087, 2.191], [2.713, 8.855, 2.833], [5.681, 7.458, 6.79], [3.709, 0.388, 5.074], [1.628, 9.343, 5.567], [9.442, 8.121, 8.664], [8.775, 1.924, 7.183], [8.906, 6.12, 10.061], [1.85, 7.709, 0.763], [1.939, 1.051, 7.4], [0.313, 8.282, 2.879], [2.634, 5.244, 0.48], [1.015, 0.445, 3.365], [8.189, 10.352, 8.605], [4.504, 3.795, 9.089], [7.433, 4.67, 3.997], [0.797, 5.912, 2.14], [3.908, 9.552, 0.285], [7.946, 8.659, 6.803], [6.8, 0.794, 5.858], [5.172, 6.926, 3.876], [0.742, 2.163, 9.03], [5.003, 6.101, 9.205], [6.065, 1.468, 9.345], [9.939, 4.006, 0.727], [3.38, 1.3, 9.602], [6.958, 4.264, 9.161], [3.248, 7.997, 8.47], [0.777, 7.058, 7.059], [3.163, 0.856, 1.691], [8.641, 2.04, 9.759]], "O": [[0.705, 3.068, 6.669], [1.501, 9.815, 9.597], [9.632, 6.394, 3.973], [3.57, 5.267, 2.998], [9.283, 4.544, 5.857], [9.09, 8.382, 0.544], [3.283, 6.723, 6.018], [7.174, 8.016, 2.227], [4.374, 3.314, 1.401], [6.993, 10.051, 0.576], [7.074, 3.214, 6.248], [0.425, 1.489, 0.963], [5.226, 9.589, 2.756], [5.242, 4.999, 5.654], [8.886, 10.164, 2.38], [5.319, 2.638, 4.535], [6.707, 3.085, 1.072], [5.88, 8.955, 8.933], [7.697, 6.332, 7.579], [9.483, 4.35, 8.3], [9.983, 3.829, 3.487], [2.461, 5.442, 8.22], [6.75, 8.917, 4.61], [8.28, 5.388, 1.838], [4.61, 1.845, 7.084], [9.194, 9.989, 4.854]], "Si": [[10.073, 9.84, 3.462], [8.246, 5.304, 8.705], [7.703, 9.794, 5.526], [2.517, 0.048, 6.258], [6.248, 3.909, 5.036], [7.104, 2.714, 9.991], [4.834, 6.582, 5.577], [2.644, 8.662, 9.975], [5.084, 1.352, 5.565], [1.839, 0.844, 9.08], [8.029, 9.171, 1.442], [1.6, 1.509, 2.119], [9.622, 3.46, 6.969], [6.038, 8.304, 3.346], [4.986, 7.656, 8.399], [6.68, 10.294, 9.473], [9.104, 4.892, 4.328], [0.386, 4.21, 2.185], [10.156, 2.522, 10.349], [4.6, 2.114, 8.71], [3.85, 9.734, 1.971], [2.256, 9.895, 4.125], [3.094, 4.214, 1.818], [3.488, 5.162, 9.425], [2.377, 6.849, 7.368]]}}, "notes_on_the_results": {"known_limit": "Over the 6 cells of amorphous Si₆₂B₃₈ oxynitride with 54% N, 9 of the 94 B atoms have only two neighbours. The learned potential's fast quench often leaves such atoms, so boron's coordination here, and the properties that depend on it, needn't be a real glass's."}, "run_times": ["melt and quench on the learned potential PET-MAD-S 1.6 (with VASP's single points, to correct its pressure), 6 runs (97 to 102 atoms): 6,921 to 7,975 s each on 4 vCPUs (AMD EPYC).", "r²SCAN+rVV10 relaxation in VASP, 6 runs (97 to 102 atoms): 321 to 568 s each on 16 vCPUs (AMD EPYC, Intel Xeon).", "r²SCAN response to a field in VASP, 4 runs (97 to 102 atoms): 388 to 1,581 s each on 16 vCPUs (AMD EPYC, Intel Xeon).", "r²SCAN+rVV10 force constants in VASP, 4 runs (97 to 102 atoms): 354 to 628 s each on 16 vCPUs (AMD EPYC, Intel Xeon).", "r²SCAN+rVV10 elastic constants in VASP, 6 runs (97 to 102 atoms): 450 to 1,198 s each on 16 vCPUs (AMD EPYC, Intel Xeon).", "HSE06 levels in VASP, 4 runs (97 to 102 atoms): 54 to 188 s each on 16 vCPUs (AMD EPYC, Intel Xeon).", "r²SCAN optical spectrum in VASP, 4 runs (97 to 102 atoms): 356 to 721 s each on 16 vCPUs (AMD EPYC)."]}